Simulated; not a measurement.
{"formula": "KHgCrCl6", "space_group": "P-31c", "property": "band gap", "method": {"name": "HSE06, without phonons or spin–orbit coupling, but for the values that name the coupling", "program": "dft", "known_error": "In our tests on 44 magnetic insulators of 3d metals, HSE06 missed the measured gap, mostly an edge of absorption, by 0.7 eV on average, and was usually too wide."}, "notes": ["Whether the gap is direct is judged in the zone of the magnetic cell, which is twice as large as the crystal's primitive cell and folds its bands.", "Excitations within a partly filled d shell can absorb light far below this gap.", "That is with the moments along c, and is only an estimate, since a magnet's band edges may be other states in the two methods.", "The remaining notes are on the crystal's structure and ground state.", "r²SCAN+U+rVV10 can choose the wrong magnetic order, or give one to a crystal that really has none."], "structure": {"cell": {"a": 6.596, "c": 13.007}, "sites": [["K", "2b", 0, 0, 0], ["Hg", "2c", "1/3", "2/3", 0.25], ["Cr", "2d", "2/3", "1/3", 0.25], ["Cl", "12i", 0.0358, 0.3861, 0.6431]], "relaxed_in": "r²SCAN+U+rVV10 (U = 1 eV on Cr)", "starting_structure": "a calculated one from the Alexandria database"}, "values": {"band_gap_eV": 3.93, "gap_type": "indirect, but nearly direct", "least_direct_gap_eV": 3.94, "band_gap_with_spin_orbit_eV": 3.89, "sizes_of_the_largest_moments_within_atomic_spheres_μB": {"Cr": 2.77}}, "ground_state": {"method": "r²SCAN+U+rVV10", "program": "dft", "energy_above_hull_meV_per_atom": 35, "band_gap_eV": 2.84, "band_gap_with_spin_orbit_eV": 2.8, "magnetic_order": "antiferromagnetic"}, "notes_on_the_results": {"notes": ["The gap with spin–orbit coupling is HSE06's, less the 0.04 eV that the coupling takes from the gap in r²SCAN+U+rVV10 on this structure."]}, "run_times": {"this_property": ["HSE06 single point with band energies (36 atoms, 6 k-points, bands at 11 k-points, spin-polarised): 3.8 min on 32 vCPUs (Intel Xeon)."]}}